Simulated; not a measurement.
{"formula": "AgSn2As3", "space_group": "Cc", "property": "relaxed structure and formation energy", "method": {"name": "r²SCAN+rVV10", "program": "dft", "known_error": "On compounds with a large volume per atom in our tests, it missed measured formation enthalpies by 0.06 eV per atom and volumes by 1.7% on average. Its competing phases and elements may have used any of our builds. Put on one zero, their energies agreed within 0.13 meV per atom in nine of ten, but about one magnetic run in fifty ended in another state."}, "notes": ["A learned potential took the relaxation's first steps, and DFT finished it. No distortion of lower symmetry was looked for, except any that an order of spins or orbitals brings, so the crystal may be unstable against one.", "The values with spin–orbit coupling rest on a further run, with no atom moved. All the others leave it out.", "The hull is built from a list of measured and predicted phases of these elements, in the same method. Most of those were relaxed by a learned potential and then loosely by DFT, which in a few left the potential's cell as it was.", "In our tests the cohesive energies of 22 transition metals missed by 0.4 eV per atom on average, and a compound carries its elements' errors in proportion.", "A label such as Sn1 counts that element's sites, in the structure's order.", "Our list of phases has no other structure of this formula, so none was compared."], "caution": "Some of these results are doubtful; see the notes after them.", "structure": {"cell": {"a": 7.34, "b": 12.838, "c": 7.367, "beta": 108.94}, "sites": [["Ag", "4a", 0, 0.084, 0], ["Sn", "4a", 0.0039, 0.2505, 0.51], ["Sn", "4a", 0.0267, 0.4181, 0.012], ["As", "4a", 0.3727, 0.0805, 0.1315], ["As", "4a", 0.3876, 0.2508, 0.6277], ["As", "4a", 0.3981, 0.4192, 0.1368]], "relaxed_in": "r²SCAN+rVV10", "before_relaxation": {"source": "a calculated one from the Alexandria database", "space_group": "Cc", "cell": {"a": 7.467, "b": 13.039, "c": 7.5, "beta": 109.16}, "sites": [["Ag", "4a", 0, 0.0837, 0], ["Sn", "4a", 0.0056, 0.2504, 0.5123], ["Sn", "4a", 0.0272, 0.4182, 0.014], ["As", "4a", 0.3725, 0.0808, 0.1327], ["As", "4a", 0.3896, 0.2517, 0.6296], ["As", "4a", 0.3994, 0.4199, 0.1386]]}}, "values": {"formation_energy_eV_per_atom": -0.028, "energy_above_hull_meV_per_atom": 39, "cohesive_energy_eV_per_atom": 3.24, "band_gap_eV": 0.0, "states_at_fermi_level_per_eV_per_atom": 0.015, "unenhanced_sommerfeld_coefficient_mJ_per_K2_per_mol_of_atoms": 0.04, "density_g_per_cm3": 5.77, "volume_Å3_per_atom": 27.36, "magnetic_order": "none", "formation_energy_with_spin_orbit_eV_per_atom": -0.026, "band_gap_with_spin_orbit_eV": 0.0, "states_at_fermi_level_with_spin_orbit_per_eV_per_atom": 0.016, "dimensions_of_bonding": 3, "is_polar": true, "nearest_neighbours_Å": {"Ag–As": 2.53, "Sn–As": 2.58}, "neighbours": {"Ag": "4 As (1 at 2.53, 2 at 2.56 and 1 at 2.59 Å) [AgAs₄ tetrahedron, angles 104 to 112°]", "Sn1": "4 As (1 at 2.59, 1 at 2.65 and 2 at 2.66 Å) [SnAs₄ tetrahedron]", "Sn2": "4 As (1 at 2.58, 2 at 2.65 and 1 at 2.66 Å) [SnAs₄ tetrahedron, angles 105 to 114°]", "As1": "1 Ag at 2.59 Å and 3 Sn (2 at 2.65 and 1 at 2.66 Å)", "As2": "1 Ag at 2.56 Å and 3 Sn (1 at 2.65 and 2 at 2.66 Å)", "As3": "2 Ag at 2.53 and 2.56 Å and 2 Sn at 2.58 and 2.59 Å"}, "lowest_mixture_of_other_formulas": [{"formula": "SnAs", "space_group": "I4mm", "share_of_atoms": 0.5, "formation_energy_eV_per_atom": -0.094, "structure_is_by_analogy": true}, {"formula": "SnAs3", "space_group": "R-3m", "share_of_atoms": 0.333, "formation_energy_eV_per_atom": -0.059, "structure_is_by_analogy": true}, {"formula": "Ag", "share_of_atoms": 0.167}], "energy_above_that_mixture_meV_per_atom": 39}, "notes_on_the_results": {"notes": ["The states at the Fermi level are averaged over about 0.1 eV. The mesh of k-points doesn't resolve so few, so they and the Sommerfeld coefficient are only rough.", "Through its 4 As, Ag shares corners with 2 Ag (Ag–As–Ag 114°) and 10 Sn. Through its 4 As, each Sn shares corners with 5 Ag and 7 Sn (Sn–As–Sn 106 to 112°).", "The formation energy is relative to fcc Ag, grey Sn and grey As.", "No moments survive from a start with parallel spins.", "It has no gap, as the valence and conduction bands overlap, by at least 0.06 eV.", "With spin–orbit coupling it has no gap, as the valence and conduction bands overlap by at least 0.08 eV. Without it there is none, as they overlap by at least 0.06 eV. The two overlaps come from different k-points, so a change in them needn't all be the coupling's.", "Its bands, in r²SCAN+rVV10, touch or overlap only slightly, and that functional can close a real gap."]}, "run_times": {"relaxation_and_ground_state": ["The learned potential PET-MAD, first guess at the structure, which DFT may not use (12 atoms): 13 s on 4 vCPUs (AMD EPYC).", "r²SCAN+rVV10 single point, 5 runs (12 atoms): from 9 s (36 k-points, light settings) to 68 s (192 k-points) on 4 vCPUs, summing to 3.4 min.", "r²SCAN+rVV10 relaxation (12 atoms, 5×5×5 k-mesh, 5 steps): 15 s on 16 vCPUs (AMD EPYC).", "r²SCAN+rVV10 single point with band energies (12 atoms, 80 k-points, bands at 130 k-points): 39 s on 16 vCPUs (Intel Xeon).", "r²SCAN+rVV10 single point with band energies, 2 runs (12 atoms, 80 k-points): 27 s (bands at 40 k-points) and 30 s (bands at 15 k-points) on 4 vCPUs (Intel Xeon 6975P-C).", "r²SCAN+rVV10 single point with density of states (12 atoms, 4×4×4 k-mesh, 8×8×8 k-mesh for the density of states): 26 s on 16 vCPUs (AMD EPYC).", "r²SCAN+rVV10+SOC single point with density of states (12 atoms, 4×4×4 k-mesh, 8×8×8 k-mesh for the density of states): 3.8 min on 16 vCPUs (AMD EPYC).", "r²SCAN+rVV10+SOC single point with band energies (12 atoms, 4×4×4 k-mesh, bands at 12 k-points): 4 s on one H100 GPU.", "Together these used 1.7 vCPU-hours and 4 s of an H100."]}}